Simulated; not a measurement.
{"formula": "NdNi2Al3", "space_group": "P6/mmm", "property": "plasma frequency and Fermi velocity", "method": {"name": "r²SCAN", "program": "Our DFT code and BoltzTraP2 26.3.1", "known_error": "In our tests on 28 metals, its plasma frequencies missed the measured ones by 13% in the median and were mostly too high, most of all in the magnets Fe and FeSn, at 1.7 and 2.6 times the measured."}, "notes": ["BoltzTraP2 interpolated the bands from 396 irreducible k-points. The sums over the Fermi surface are at 300 K, without spin–orbit coupling. The plasma frequency is Drude's, unscreened. All electrons are taken to have one mean free path λ, which isn't calculated. Correlations that make electrons heavier are left out.", "The remaining notes are on the crystal's structure and ground state.", "Nd is calculated as trivalent, with its 4f electrons held in the core, so their moment and levels are left out. Its PAW file is pslibrary's, regenerated with an added f projector that was set by agreement with VASP."], "values": {"plasma_frequency_eV": 4.65, "rms_fermi_velocity_1e5_m_per_s": 4.94, "resistivity_times_mean_free_path_1e-16_ohm_m2": 12.1, "lowest_plasma_frequency_eV": 4.45, "highest_plasma_frequency_eV": 5.03, "resistivity_times_mean_free_path_along_best_axis_1e-16_ohm_m2": 12.0, "resistivity_times_mean_free_path_along_worst_axis_1e-16_ohm_m2": 12.3}, "structure": {"cell": {"a": 5.316, "c": 4.002}, "sites": [["Nd", "1a", 0, 0, 0], ["Ni", "2c", "1/3", "2/3", 0], ["Al", "3g", 0.5, 0, 0.5]], "relaxed_in": "r²SCAN", "starting_structure": "a calculated one from the Materials Project"}, "ground_state": {"method": "r²SCAN", "program": "our DFT code", "energy_above_hull_meV_per_atom": 28, "magnetic_order_without_4f_moments": "none"}, "notes_on_the_results": {"notes": ["The plasma frequency is 4.45 eV in the ab plane and 5.03 along c, with a root mean square of 4.65. On their own k-mesh, these sums have 0.55 states per eV and atom at the Fermi level.", "The resistivity times λ is 12.0 × 10⁻¹⁶ Ω m² in the ab plane and 12.3 along c, with a harmonic mean of 12.1.", "The remaining notes are on the crystal's structure and ground state.", "The crystal lies 28 meV per atom above another structure of this formula, one built by analogy with a form of LaNi₂Al₃, in space group Cmcm."]}, "run_times": {"this_property": ["Our DFT code, r²SCAN single point with band energies, 4 runs (6 atoms, 640 k-points): from 8 s (bands at 84 k-points) to 20 s (bands at 320 k-points) on 4 vCPUs (AMD EPYC), summing to 58 s.", "Our DFT code, r²SCAN single point with band energies (6 atoms, 640 k-points, bands at 396 k-points): 8 s on 16 vCPUs (AMD EPYC).", "BoltzTraP2, band interpolation and Boltzmann transport, 3 runs (6 atoms, 5 bands): from 9 s (84 irreducible k-points) to 11 s (396 irreducible k-points) on 4 vCPUs (AMD EPYC), summing to 30 s.", "Together these used 8.0 vCPU-minutes."]}}